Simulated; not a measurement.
{"step": "MoBr* → Mo* + Br*", "face": "Mo(321)", "about": "Part of a network of reactions for the thermal atomic layer deposition of Mo on itself. The slab was cut from the crystal at rev-vdW-DF2's lattice (a = 3.149 Å), and is 8.2 Å thick, with its lowest 45% of atoms held. It has narrow (110) terraces, between close-packed steps. In rev-vdW-DF2's tests of this slab with Cl, CO and an adatom, a finer k-mesh than the energies' moved an energy of adsorption by up to 0.02 eV (0.9%), a wider cell (where the site was the same) by 0.010 eV (0.5%), and more held layers by 0.007 eV (0.4%), where the percentages are of those energies' mean size.", "method": "Plane-wave PAW DFT in our DFT code. rev-vdW-DF2 made the structures and vibrations, from starts that learned potentials proposed, and r²SCAN+rVV10, optB88-vdW and RPBE are single points on those structures. optB88-vdW is close kin to rev-vdW-DF2, so their agreement shows little, and RPBE has no dispersion, so it binds large fragments too weakly. A star marks what is adsorbed. Each fragment is alone in its cell on a clean face, where a film that grows is crowded and rough. Energies are electronic, with no zero-point energy unless they say so. The slab is Mo66, with its lowest 30 atoms held, in a cell of 1.11 nm² by 25 Å, with a dipole correction. Its k-mesh is 2×2 shifted for structures and 3×3 for energies, which are extrapolated from a Gaussian smearing of 0.2 eV. Each energy had a search for lower electronic states. rev-vdW-DF2's also tested for a magnet, and the other methods have spin only where it found one. Wavenumbers are with the slab held still, so by the reduced mass the stretch of a bond to one of its atoms is too low, by up to about half where that atom is much the lighter. Reactants and products are each at their lowest found, and apart, from runs that aren't among those timed here. Atoms count as bonded within 1.22 times the sum of their covalent radii plus 0.1 Å, and hollows of different stacking aren't told apart.", "search": "The learned potential PET-MAD began 18 scans and 40 guesses with the bonds half made, and refined the lowest, which it also tried at 24 other places. Another learned potential climbed from 32 copies of the lowest tops. DFT tried 2 of the lowest paths, and a lower one may exist. Moves between sites and conformers are taken to be faster than the step. One calculator jumped between all these structures, which is the likely cause of any warning on its trajectory's energy.", "known_errors": ["Against 15 barriers of small molecules on Ru, Rh, Ir and NiAl, derived from measurements (three are those of functionals that match molecular beams, one of them RPBE), the mean absolute error was 0.41 eV (46% of the mean size) in rev-vdW-DF2, 0.50 (55%) in r²SCAN+rVV10, 0.35 (39%) in optB88-vdW and 0.16 (18%) in RPBE. On average rev-vdW-DF2 put the 7 from the gas 0.56 eV (77%) too low, the 5 splittings on the surface 0.29 eV (31%) too low and the 3 recombinations 0.28 eV (22%) too high. In rev-vdW-DF2, 29 differences between them of over 0.2 eV (0.87 on average) were 58% off, and 86% had the right sign. So rev-vdW-DF2 missed our pass mark (0.2 eV and 25%, with differences under 50% off and 85% right in sign). RPBE met it. Trends between faces are barely tested. No measured case had a halogen, a precursor or a large ligand, or was on Mo or a silicide.", "In all 26 whole reactions that were checked against tabulated enthalpies (of metal halides, carbonyls and RuO₄), all four methods put the way from the gaseous precursor to the film too far uphill, by a mean 1.6 to 1.9 eV a molecule (47% to 57% of the mean size). Their spread doesn't show this error, and how it's shared among the steps is unknown.", "A random 162 steps were searched again on PET-MAD alone, about three times as hard and from another seed. In rev-vdW-DF2 its top was over 0.1 eV lower (about 14% of a typical barrier) in 24, and that much higher in 11. Only 10 of the lower ones were converged saddles that lead to the products, and those were at most 0.5 eV lower.", "As a test of the program alone, VASP made r²SCAN+rVV10 single points on the same structures for 1099 steps of smaller fragments without spin. Its barriers differed from our DFT code's by a mean 0.004 eV (0.6% of their mean size), and by at most 0.03."], "outcome": "On the lowest proposed path DFT found no saddle, and its start relaxed straight to the products. The top is no stationary point: DFT relaxed it with its reacting coordinates held where PET-MAD's path was highest, and with springs on any other bond within the adsorbate that was about to part.", "top_above_the_reactants_eV": {"rev-vdW-DF2": 0.08, "r²SCAN+rVV10": 0.1, "optB88-vdW": 0.06, "RPBE": 0.1, "range": "0.04 eV, of values near zero (0.04 eV without RPBE)"}, "reaction_energy_eV": {"rev-vdW-DF2": -0.01, "r²SCAN+rVV10": 0.02, "optB88-vdW": -0.04, "RPBE": -0.06, "range": "0.08 eV, of values near zero (0.06 eV without RPBE)", "signs": "too near zero to tell"}, "rates": {"about": "By transition-state theory, at kT/h over the highest in free energy of the top and the two sides, with no tunnelling, diffusion or count of equivalent paths. Where two fragments meet, a constant is per site, and is to be multiplied by both coverages. The adsorbate's atoms vibrate harmonically on a rigid slab, with imaginary modes and those under 50 cm⁻¹ raised to that, which understates the entropy of what is loosely bound.", "°C": [200, 300, 400], "forward": {"rev-vdW-DF2_zero_point_change_to_the_top_eV": 0.0, "rev-vdW-DF2_prefactor_over_the_top_at_300_°C_per_s": "1.8e+12", "log10_rate_constant_per_s": {"rev-vdW-DF2": [11.5, 11.6, 11.7], "r²SCAN+rVV10": [11.2, 11.4, 11.5], "optB88-vdW": [11.6, 11.7, 11.8], "RPBE": [11.2, 11.4, 11.6], "range": [0.4, 0.3, 0.3], "range_without_RPBE": [0.4, 0.3, 0.3]}}, "backward": {"rev-vdW-DF2_zero_point_change_to_the_top_eV": 0.0, "rev-vdW-DF2_prefactor_over_the_top_at_300_°C_per_s": "1.3e+12", "log10_rate_constant_per_s": {"rev-vdW-DF2": [11.2, 11.4, 11.5], "r²SCAN+rVV10": [11.2, 11.3, 11.5], "optB88-vdW": [11.1, 11.3, 11.4], "RPBE": [10.5, 10.8, 11.0], "range": [0.7, 0.6, 0.5], "range_without_RPBE": [0.1, 0.1, 0.1]}}}, "in_rev-vdW-DF2": {"apart": {"MoBr*": "Mo to 6 Mo; Br to 2 Mo", "Mo*": "Mo to 6 Mo", "Br*": "Br to 2 Mo"}, "along_the_path": {"top": {"eV_against_the_top_on_the_structures_mesh": 0.0, "parting_Mo1–Br2_Å": 4.27, "bonded": "Mo to 6 Mo; Br to 2 Mo"}, "after": {"eV_against_the_top_on_the_structures_mesh": -0.03, "parting_Mo1–Br2_Å": 3.85, "bonded": "Mo to 6 Mo; Br to 2 Mo"}}, "at_the_top": {"bonds_to_the_slab_Å": {"Mo1–Mo(s)": [2.41, 2.56, 2.58, 2.9, 2.99, 3.04], "Br2–Mo(s)": [2.61, 2.63]}, "bader_charge_e": -0.64, "bader_charges_e": {"Mo1": -0.1, "Br2": -0.53}, "work_function_eV": {"clean": 4.45, "with_it": 4.4}, "d_band_centre_of_the_bonded_atoms_when_clean_eV": -0.19, "largest_move_of_a_slab_atom_Å": 0.24, "wavenumbers_cm-1": "29i 86 101 109 164 210", "structure_Å": "Mo1 0.00 0.00 0.70; Br2 -0.48 -4.01 2.09; Mo(s) -0.88 0.16 -1.54; Mo(s) 1.17 -1.77 -1.41; Mo(s) 2.07 0.64 -0.69; Mo(s) 0.10 2.55 -0.68; Mo(s) -2.89 -0.64 0.03; Mo(s) -0.84 -2.34 0.12; Mo(s) 1.12 -4.49 0.05"}}, "run_times": ["a search for a fragment's poses with the learned potential PET-MAD (68 atoms): 134 s on 16 vCPUs (AMD EPYC).", "a search for a step's saddles with the learned potential PET-MAD (68 atoms): 321 s on 16 vCPUs (Intel Xeon).", "rev-vdW-DF2 search for a saddle and its ends in our DFT code, with the learned potential PET-MAD choosing the steps, 2 runs (68 atoms): 252 to 924 s each on 16 vCPUs (Intel Xeon).", "rev-vdW-DF2 relaxation of a slab in our DFT code (66 atoms): 29 s on 16 vCPUs (AMD EPYC).", "rev-vdW-DF2 single point on a slab in our DFT code, with a search for lower electronic states, 3 runs (66 to 68 atoms): 16 to 327 s each on 16 vCPUs (AMD EPYC).", "r²SCAN+rVV10 single point on a slab in our DFT code, with a search for lower electronic states, 2 runs (66 to 68 atoms): 117 to 129 s each on 16 vCPUs (AMD EPYC).", "optB88-vdW single point on a slab in our DFT code, with a search for lower electronic states, 2 runs (66 to 68 atoms): 36 to 142 s each on 16 vCPUs (AMD EPYC, Intel Xeon).", "RPBE single point on a slab in our DFT code, with a search for lower electronic states, 2 runs (66 to 68 atoms): 34 to 57 s each on 16 vCPUs (AMD EPYC, Intel Xeon).", "searches for saddles and their ends with a learned potential, and not DFT (68 atoms): 11 s on one shared H100.", "rev-vdW-DF2 force constants of an adsorbate by finite differences in our DFT code (68 atoms): 262 s on 16 vCPUs (Intel Xeon)."]}